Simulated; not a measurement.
{"material": "amorphous SiO₂/largely crystalline HfO₂ with an oxide layer of 75% Ti and 25% V", "family": "dipole layers between amorphous silica and largely crystalline hafnia", "design": {"dopant": "V", "codopant": "Ti", "share": 75}, "added_cations_1e14_per_cm2": {"Ti": 5.44, "V": 1.81}, "method": "Learned potentials made this structure. NEP89 quenched the two films, and PET-MAD relaxed them, and then, with every mass set to 25 u, melted the middle of the stack at 5000 K, held it at 3200 K for 4.5 ps, cooled it to 1400 K in 9 ps and then to 100 K, and relaxed it. r²SCAN at 500 eV (PAW, Γ point, dipole correction) then relaxed it for up to 12 steps, towards 0.12 eV/Å. Atoms tagged 0 stayed where the potentials put them, and those tagged 2 moved as one body. The undoped stacks' and crystalline oxides' values were calculated beforehand in the DFT code, with the same PAW files. A threshold shift is the vacuum step of a blank, which is the same stack with a layer of HfO₂, less this stack's.", "check_against_measurements": "This method missed its check: for six elements, differences between mean shifts were 0.32 V off, where 0.25 was allowed and predicting no change gives 0.44. That supports a large change's direction, and not its size. The other quantities are unchecked. Measured with Ti alone, in other stacks: about +0.25 V for 1 nm of its oxide (Maeng et al., Applied Physics Letters 96, 082905, 2010). No measured shift was compared for V.", "limits": "There is no silicon channel, gate metal or fixed charge, and the layer was put at the interface by hand. The potentials have no explicit long-range electrostatics. PET-MAD's energies favour large dipoles more than r²SCAN's do, so it probably exaggerates differences between layers. The slab's free faces can set its gap. The melt's height is fixed by an assumed volume for each oxide, which the added thickness mostly repeats.", "note": "This is one small glass. Its step scatters from glass to glass by 0.6 to 1.2 V, depending on the layer, so only the mean of many is a prediction. A state's shares are as the DFT code divides it among the atoms, and another division would give other shares.", "zero_of_the_shifts": "The blank only adds HfO₂ to HfO₂, which should shift nothing, yet its vacuum step lies 0.26 ± 0.05 V from that of the stack with no layer, for an unknown cause. So the zero of these shifts is unsure by about that much, and those from the blank were mostly more negative than the measured ones. This layer's mean shift is negative from the blank and positive from the stack with no layer, so the calculation doesn't show which way it moves a threshold.", "threshold_shift_of_all_cells_V": {"mean": -0.18, "standard_error": 0.066, "cells": 126, "mean_from_the_stack_with_no_layer": 0.095}, "r2SCAN": {"vacuum_step_hafnia_less_silica_eV": -0.502, "slab_gap_eV": 2.172, "highest_filled_state_shares": {"O": 0.96, "Si": 0.0, "Hf": 0.04, "Ti": 0.0, "V": 0.0}, "lowest_empty_state_shares": {"O": 0.27, "Si": 0.0, "Hf": 0.01, "Ti": 0.09, "V": 0.64}, "threshold_shift_V": -0.382, "largest_force_left_eV_per_angstrom": 0.097, "dopants": {"Ti": {"effective_coordination_number": 4.47, "oxygen_bond_angstrom": 1.884, "share_of_its_oxygens_on_Si": 0.0, "share_of_its_oxygens_on_Hf": 0.83}, "V": {"effective_coordination_number": 3.95, "oxygen_bond_angstrom": 1.701, "share_of_its_oxygens_on_Si": 0.12, "share_of_its_oxygens_on_Hf": 0.38}}, "Si_O_Si_bridges": 47, "oxygens_on_one_Si": 2, "O_O_bonds": 0}, "structure_from_the_learned_potentials": {"cell_angstrom": [10.5, 10.5, 29.0], "elements": "O Si O O O O Si O O O Si O O Si O O Si Si Si O O Si O O O Si Si O Si O O O Si O O Si Si O O Si O Si O Si O O O O Si Si O O Si O O Si O O Si O O O O O O O Si O O O Si O O O Hf O O O O O Hf O O Hf O O Hf O O O Hf O O O Hf O O O Hf O Hf O O O O O O O O O O O Hf O O Hf Hf Hf O O Hf O O Hf Hf Hf Hf Hf Hf Hf O O O Hf Hf Hf O O O O O O Hf O O O Ti O Ti Ti O O Ti O O O Ti O Ti V O O O O V O O O O", "tags": "0100100010110011011101001011001101001001100010000001001000010111011011111122122211121122122121122121112221121222221121222221212221111111211112121111111111111111111111111", "positions_angstrom": [[7.891, 5.193, 6.292], [9.314, 1.768, 10.371], [6.822, 0.282, 8.022], [1.609, 0.13, 7.973], [1.884, 1.631, 10.258], [0.536, 1.276, 5.851], [8.693, 3.921, 6.957], [8.406, 7.182, 7.994], [3.374, 9.114, 11.849], [0.491, 7.145, 7.886], [8.848, 4.68, 10.06], [7.796, 1.691, 9.842], [2.058, 3.404, 5.343], [9.74, 7.282, 8.932], [9.717, 6.084, 10.076], [6.982, 8.89, 9.933], [4.563, 2.6, 8.231], [2.29, 8.032, 11.324], [2.058, 5.053, 11.525], [7.334, 5.037, 10.493], [5.439, 8.671, 7.726], [9.867, 9.328, 11.166], [3.94, 5.146, 5.204], [1.858, 6.798, 5.613], [2.275, 5.225, 9.875], [4.308, 0.776, 5.902], [5.982, 5.715, 11.074], [0.818, 8.712, 11.637], [6.03, 9.64, 8.876], [7.02, 7.79, 5.82], [2.838, 1.273, 16.471], [3.968, 1.174, 11.838], [7.302, 1.797, 8.288], [9.77, 8.738, 9.648], [4.41, 7.724, 5.458], [0.564, 7.515, 6.29], [6.985, 8.628, 11.54], [9.622, 7.086, 5.662], [4.414, 2.258, 5.154], [3.187, 2.322, 10.97], [9.75, 0.481, 11.302], [1.221, 1.483, 8.775], [6.127, 2.892, 8.329], [3.434, 6.524, 5.94], [7.063, 1.169, 14.022], [3.928, 3.719, 7.277], [5.436, 10.142, 5.545], [4.317, 1.161, 7.494], [8.194, 6.815, 6.413], [3.628, 3.622, 5.688], [8.135, 2.38, 7.004], [2.479, 6.57, 12.06], [0.884, 2.815, 6.272], [3.536, 6.479, 7.55], [10.139, 1.514, 9.01], [1.424, 10.497, 6.351], [8.848, 4.271, 8.517], [2.868, 0.084, 5.614], [5.616, 8.594, 6.109], [4.145, 9.883, 17.804], [0.703, 9.109, 6.032], [6.378, 7.147, 11.754], [2.914, 3.66, 11.835], [4.8, 10.215, 9.792], [10.112, 3.799, 6.183], [4.087, 2.754, 9.731], [3.348, 6.322, 9.194], [1.507, 2.741, 7.788], [4.805, 5.962, 9.945], [8.54, 8.797, 11.993], [4.465, 10.195, 11.372], [2.727, 7.739, 9.767], [1.905, 2.814, 19.061], [7.558, 2.01, 17.774], [10.057, 0.691, 22.317], [8.309, 10.075, 22.03], [6.323, 0.36, 16.324], [6.557, 9.753, 23.842], [8.308, 7.351, 21.838], [8.304, 2.102, 21.83], [0.58, 4.097, 14.336], [6.095, 9.022, 19.403], [10.376, 5.719, 15.27], [4.806, 8.605, 23.419], [6.818, 0.941, 20.199], [9.249, 0.317, 15.855], [1.305, 8.607, 23.422], [1.305, 4.828, 22.032], [8.924, 5.176, 17.632], [4.806, 10.076, 22.027], [8.306, 3.352, 23.416], [6.594, 4.347, 19.646], [8.307, 4.826, 22.03], [8.277, 10.099, 18.472], [8.103, 8.592, 19.94], [3.057, 2.06, 23.786], [3.061, 7.311, 23.795], [1.627, 2.366, 14.581], [6.556, 5.94, 22.321], [2.798, 0.143, 20.263], [10.082, 9.712, 17.571], [4.603, 1.914, 18.77], [4.804, 4.828, 22.031], [6.553, 7.312, 23.79], [6.555, 2.06, 23.784], [3.095, 4.818, 20.279], [7.667, 6.797, 19.376], [4.802, 7.352, 21.835], [2.99, 7.821, 19.71], [4.804, 2.102, 21.83], [10.052, 2.059, 23.789], [1.306, 10.077, 22.03], [3.056, 0.691, 22.315], [1.303, 7.354, 21.84], [4.446, 5.891, 18.23], [7.893, 1.815, 15.713], [8.308, 8.604, 23.421], [1.127, 4.442, 19.773], [3.055, 9.753, 23.842], [1.302, 2.104, 21.832], [4.805, 3.352, 23.416], [10.058, 9.751, 23.846], [10.053, 7.309, 23.798], [1.526, 8.989, 20.12], [10.056, 5.942, 22.324], [8.604, 1.734, 19.592], [1.304, 3.355, 23.418], [6.558, 0.689, 22.314], [3.055, 5.943, 22.323], [4.616, 4.015, 19.194], [10.094, 8.561, 19.462], [0.374, 1.29, 17.486], [5.872, 7.847, 16.882], [5.838, 10.235, 14.517], [6.032, 0.433, 18.373], [4.586, 7.952, 18.541], [6.555, 4.501, 23.844], [7.814, 6.271, 15.44], [9.554, 3.492, 19.579], [10.042, 5.778, 20.261], [5.059, 5.63, 14.903], [10.055, 4.5, 23.846], [2.626, 1.12, 18.546], [3.054, 4.501, 23.846], [1.572, 9.7, 18.198], [5.574, 4.724, 12.321], [2.928, 5.682, 17.004], [10.072, 0.628, 20.249], [6.207, 7.102, 15.384], [8.376, 5.064, 19.428], [6.578, 8.445, 14.264], [5.886, 9.772, 12.138], [2.86, 9.464, 16.306], [3.9, 9.774, 14.892], [4.504, 2.913, 14.419], [3.797, 3.833, 17.184], [3.163, 2.909, 15.682], [9.622, 7.876, 16.822], [0.482, 1.196, 15.718], [5.579, 4.227, 14.044], [2.26, 4.648, 15.415], [9.448, 3.349, 10.868], [3.07, 7.605, 16.718], [1.555, 5.478, 18.066], [9.235, 6.291, 16.375], [0.755, 4.72, 12.444], [6.995, 3.737, 14.713], [1.11, 9.88, 15.716], [9.708, 2.765, 15.125]]}, "structure_after_r2SCAN": {"cell_angstrom": [10.5, 10.5, 29.0], "elements": "O Si O O O O Si O O O Si O O Si O O Si Si Si O O Si O O O Si Si O Si O O O Si O O Si Si O O Si O Si O Si O O O O Si Si O O Si O O Si O O Si O O O O O O O Si O O O Si O O O Hf O O O O O Hf O O Hf O O Hf O O O Hf O O O Hf O O O Hf O Hf O O O O O O O O O O O Hf O O Hf Hf Hf O O Hf O O Hf Hf Hf Hf Hf Hf Hf O O O Hf Hf Hf O O O O O O Hf O O O Ti O Ti Ti O O Ti O O O Ti O Ti V O O O O V O O O O", "tags": "0100100010110011011101001011001101001001100010000001001000010111011011111122122211121122122121122121112221121222221121222221212221111111211112121111111111111111111111111", "positions_angstrom": [[7.891, 5.193, 6.292], [9.314, 1.796, 10.365], [6.822, 0.282, 8.022], [1.609, 0.13, 7.973], [1.884, 1.652, 10.251], [0.536, 1.276, 5.851], [8.693, 3.921, 6.957], [8.406, 7.182, 7.994], [3.426, 9.164, 11.82], [0.491, 7.145, 7.886], [8.862, 4.712, 10.052], [7.799, 1.702, 9.836], [2.058, 3.404, 5.343], [9.74, 7.282, 8.932], [9.765, 6.09, 10.057], [6.982, 8.914, 9.944], [4.563, 2.6, 8.231], [2.339, 8.095, 11.292], [2.1, 5.142, 11.448], [7.366, 5.167, 10.445], [5.439, 8.671, 7.726], [9.9, 9.356, 11.137], [3.94, 5.146, 5.204], [1.858, 6.798, 5.613], [2.329, 5.295, 9.816], [4.308, 0.776, 5.902], [6.018, 5.852, 11.018], [0.859, 8.753, 11.598], [6.03, 9.64, 8.876], [7.02, 7.79, 5.82], [3.034, 1.668, 16.275], [3.966, 1.237, 11.814], [7.302, 1.797, 8.288], [9.779, 8.749, 9.627], [4.41, 7.724, 5.458], [0.564, 7.515, 6.29], [7.005, 8.727, 11.575], [9.622, 7.086, 5.662], [4.414, 2.258, 5.154], [3.173, 2.375, 10.958], [9.778, 0.504, 11.269], [1.221, 1.483, 8.775], [6.127, 2.892, 8.329], [3.434, 6.524, 5.94], [7.173, 1.545, 13.769], [3.928, 3.719, 7.277], [5.436, 10.142, 5.545], [4.317, 1.161, 7.494], [8.194, 6.815, 6.413], [3.628, 3.622, 5.688], [8.135, 2.38, 7.004], [2.572, 6.635, 12.007], [0.884, 2.815, 6.272], [3.536, 6.479, 7.55], [10.136, 1.544, 8.997], [1.424, 10.497, 6.351], [8.848, 4.271, 8.517], [2.868, 0.084, 5.614], [5.616, 8.594, 6.109], [4.336, 10.302, 17.566], [0.703, 9.109, 6.032], [6.378, 7.25, 11.785], [2.894, 3.729, 11.789], [4.782, 10.245, 9.748], [10.112, 3.799, 6.183], [4.075, 2.788, 9.716], [3.386, 6.404, 9.175], [1.507, 2.741, 7.788], [4.862, 6.103, 9.885], [8.58, 8.841, 11.966], [4.476, 10.273, 11.331], [2.748, 7.819, 9.725], [1.999, 3.274, 18.756], [7.699, 2.472, 17.509], [10.234, 1.275, 22.068], [8.486, 10.659, 21.781], [6.5, 0.742, 16.109], [6.734, 10.337, 23.593], [8.485, 7.935, 21.589], [8.481, 2.686, 21.582], [0.67, 4.496, 14.244], [6.269, 9.513, 19.17], [10.601, 6.211, 15.121], [4.983, 9.19, 23.17], [6.987, 1.453, 19.957], [9.381, 0.709, 15.593], [1.482, 9.191, 23.174], [1.482, 5.413, 21.784], [9.051, 5.697, 17.416], [4.983, 10.66, 21.779], [8.482, 3.937, 23.168], [6.792, 4.786, 19.42], [8.484, 5.41, 21.782], [8.445, 10.598, 18.245], [8.274, 9.099, 19.719], [3.234, 2.644, 23.538], [3.238, 7.896, 23.546], [1.746, 2.781, 14.441], [6.733, 6.524, 22.073], [2.987, 0.639, 20.036], [10.242, 10.174, 17.358], [4.766, 2.371, 18.549], [4.981, 5.412, 21.782], [6.73, 7.896, 23.541], [6.732, 2.645, 23.536], [3.26, 5.223, 20.058], [7.796, 7.287, 19.225], [4.979, 7.937, 21.586], [3.165, 8.312, 19.487], [4.981, 2.686, 21.582], [10.229, 2.643, 23.541], [1.482, 10.661, 21.781], [3.232, 1.275, 22.067], [1.48, 7.939, 21.592], [4.611, 6.338, 18.067], [8.019, 2.2, 15.47], [8.484, 9.189, 23.172], [1.294, 4.89, 19.577], [3.232, 10.337, 23.594], [1.479, 2.688, 21.584], [4.982, 3.937, 23.168], [10.235, 10.336, 23.597], [10.23, 7.894, 23.55], [1.708, 9.495, 19.901], [10.232, 6.527, 22.076], [8.759, 2.246, 19.328], [1.481, 3.939, 23.17], [6.735, 1.274, 22.066], [3.232, 6.527, 22.074], [4.813, 4.469, 19.015], [10.263, 9.069, 19.25], [0.482, 1.73, 17.223], [6.082, 8.203, 16.676], [5.996, 10.601, 14.331], [6.198, 0.898, 18.151], [4.775, 8.399, 18.334], [6.732, 5.085, 23.596], [8.004, 6.655, 15.131], [9.71, 4.007, 19.332], [10.231, 6.286, 20.016], [5.227, 5.97, 14.726], [10.232, 5.084, 23.598], [2.808, 1.602, 18.331], [3.231, 5.085, 23.598], [1.751, 10.186, 17.977], [5.557, 4.839, 12.205], [3.093, 6.116, 16.829], [10.236, 1.166, 19.997], [6.378, 7.459, 15.172], [8.548, 5.566, 19.234], [6.762, 8.811, 14.055], [5.929, 9.945, 12.049], [3.022, 9.889, 16.112], [4.061, 10.162, 14.686], [4.673, 3.209, 14.352], [3.978, 4.287, 17.005], [3.288, 3.331, 15.56], [9.684, 8.371, 16.591], [0.594, 1.586, 15.468], [5.713, 4.522, 13.942], [2.403, 5.051, 15.257], [9.431, 3.375, 10.862], [3.258, 8.036, 16.525], [1.716, 5.946, 17.878], [9.379, 6.771, 16.142], [0.748, 4.901, 12.298], [7.181, 4.103, 14.541], [1.265, 10.299, 15.506], [9.807, 3.192, 14.942]]}, "run_times": ["melt and quench of 2 cells with the learned potential PET-MAD, 64 runs (169 atoms): 1,965 to 6,290 s each on 4 vCPUs (AMD EPYC, Intel Xeon).", "r²SCAN relaxation, 128 runs (169 atoms): 113 to 1,026 s each on 16 vCPUs (AMD EPYC, Intel Xeon).", "HSE06 single point, 4 runs (169 atoms): 698 to 1,092 s each on 16 vCPUs (AMD EPYC, Intel Xeon)."]}